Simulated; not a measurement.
{"formula": "Sc7Sn3", "space_group": "Immm", "property": "magnetic ordering temperature, exchange couplings and magnons", "method": {"name": "r²SCAN linear response, with a classical Monte Carlo", "program": "The DFT code and UppASD 6.0.2"}, "notes": ["These values belong to the calculated collinear order, which may well not be the real one, and another order would have others.", "The spins are turned slightly, with all the electrons free to relax, and the energy is mapped on E = −Σ J e·e over pairs of unit vectors, so a positive J favours parallel spins.", "The Curie–Weiss temperature is much rougher than an ordering temperature, and can have the wrong sign where couplings compete.", "A coupling's neighbours are the number of such pairs that an atom of its first site has, on average.", "An element's sites are numbered as they come in the structure.", "The values leave out spin–orbit coupling.", "The remaining notes are on the crystal's structure and ground state.", "r²SCAN can give a metal moments that are too large, or that the real one lacks, and can choose the wrong order."], "caution": "Some of these results are doubtful; see the notes after them.", "values": {"curie_temperature_K": 428, "mean_field_temperature_K": 711, "curie_weiss_temperature_K": 689, "model_keeps_the_order": true, "magnon_bandwidth_meV": 767, "mean_spins_with_what_they_induce_μB": {"Sc1": 0.8, "Sc2": 0.65, "Sc3": 0.99}, "chief_couplings": [{"pair": "Sc3–Sc3", "distance_Å": 3.12, "neighbours": 1, "J_meV": 45.3}, {"pair": "Sc3–Sc3", "distance_Å": 3.12, "neighbours": 1, "J_meV": 24.3}, {"pair": "Sc3–Sc3", "distance_Å": 3.22, "neighbours": 1, "J_meV": 26.0}, {"pair": "Sc3–Sc3", "distance_Å": 4.48, "neighbours": 1, "J_meV": -23.7}, {"pair": "Sc3–Sc3", "distance_Å": 4.48, "neighbours": 1, "J_meV": 6.5}, {"pair": "Sc2–Sc3", "distance_Å": 3.2, "neighbours": 4, "J_meV": 29.4}, {"pair": "Sc2–Sc3", "distance_Å": 3.33, "neighbours": 2, "J_meV": 25.3}, {"pair": "Sc1–Sc3", "distance_Å": 3.31, "neighbours": 8, "J_meV": 24.9}]}, "structure": {"cell": {"a": 4.865, "b": 6.238, "c": 15.075}, "sites": [["Sc", "2a", 0, 0, 0], ["Sc", "4j", 0.5, 0, 0.3021], ["Sc", "8l", 0, 0.2506, 0.3931], ["Sn", "2d", 0.5, 0, 0.5], ["Sn", "4i", 0, 0, 0.1978]], "relaxed_in": "r²SCAN", "starting_structure": "a calculated one from the Alexandria database"}, "ground_state": {"method": "r²SCAN", "program": "dft", "energy_above_hull_meV_per_atom": 34, "magnetic_order": "ferromagnetic"}, "notes_on_the_results": {"notes": ["In this calculation it is a metal. The moment on Sn1 (0.11 μB) counts as induced, and not as a spin. Induced moments are by Hirshfeld's partitioning.", "All of one atom's couplings add up to: Sc1 +198, Sc2 +160, Sc3 +191 meV. The model fades them out between 12 and 24 Å, and each sum is of the faded ones, though the chief couplings are given whole.", "In the model this order is stable against every small turn, so no spiral, canting or other order lies lower.", "Moments this small change their size as they turn, which the model leaves out, so the temperatures may be wrong by a factor of two or more. Couplings that oppose this order cancel 33% of those that favour it. The Monte Carlo's figure is sensitive to errors in that share.", "The magnons are from linear spin-wave theory without anisotropy, and the stiffness D of ħω = Dq² is 261 meV Å², the geometric mean of three principal values that run from 200 to 340. That is an exchange stiffness A of 2.8 pJ/m. But the long waves depend too much on distant couplings for that to be given as a value. The higher magnons would be broadened by the electrons' spin flips. The model holds these small moments at a fixed size, so its magnons may be far off.", "The response is on a k-mesh of 384 points, with a smearing of 0.1 eV.", "A metal's distant couplings converge slowly. In our test on 142 metals of up to 16 atoms, by the force theorem, a k-mesh 1.5 times as fine, with the couplings faded out by 36 Å, changed the mean-field temperature by a median 1%. It changed those stiffnesses and magnon speeds that we would give as values by a median 3%, and one in ten by over 14%, and it reversed the order's stability against small turns in 9 of the metals.", "The remaining notes are on the crystal's structure and ground state.", "The crystal's relaxation moved far from the starting structure.", "The crystal's relaxation began in space group C2/m with 10 atoms in the primitive cell, and ended within 0.03 Å of the higher symmetry of space group Immm."]}, "run_times": {"this_property": ["r²SCAN single point (10 atoms, 72 k-points, spin-polarised, light settings): 11 s on 4 vCPUs (AMD EPYC).", "r²SCAN single point with exchange couplings (10 atoms, 384 k-points, spin-polarised): 8.4 min on 16 vCPUs (Intel Xeon).", "UppASD, classical Heisenberg Monte Carlo temperature scan with the model's ground state and spin waves (7 spins and 6,151 couplings per cell, supercells of some thousands of spins): 7.4 min on 4 vCPUs (AMD EPYC).", "Together these used 2.8 vCPU-hours."]}}